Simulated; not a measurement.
{"formula": "CuMg6ZnO8", "space_group": "P4/mmm", "property": "relaxed structure and formation energy", "method": {"name": "r²SCAN+U (U = 3 eV on Cu)", "program": "dft", "known_error": "On oxides, oxysalts and halides of mono- and divalent Cu in our tests, each left out of the fit of its elements' energies, it missed measured formation enthalpies by 0.02 eV per atom on average. Its competing phases and elements may have used one too. Put on one zero, their energies agreed within 0.13 meV per atom in nine of ten, but about one magnetic run in fifty ended in another state."}, "notes": ["A learned potential took the relaxation's first steps, and DFT finished it. No distortion of lower symmetry was looked for, except any that an order of spins or orbitals brings, so the crystal may be unstable against one.", "The hull is built from a list of measured and predicted phases of these elements, in the same method. Most of those were relaxed by a learned potential and then loosely by DFT, which in a few left the potential's cell as it was.", "The energies of the metals with a U, and of O₂, F₂ and Cl₂, each have a shift that is fitted to measured formation enthalpies.", "The states at the Fermi level are averaged over about 0.1 eV.", "A label such as Mg1 counts that element's sites, in the structure's order.", "The relaxed crystal is itself among the listed phases, one from the Materials Project.", "r²SCAN+U can choose the wrong magnetic order, or give one to a crystal that really has none."], "caution": "Some of these results are doubtful; see the notes after them.", "structure": {"cell": {"a": 4.235, "c": 8.349}, "sites": [["Cu", "1a", 0, 0, 0], ["Mg", "1c", 0.5, 0.5, 0], ["Mg", "1d", 0.5, 0.5, 0.5], ["Mg", "4i", 0, 0.5, 0.247], ["Zn", "1b", 0, 0, 0.5], ["O", "2e", 0, 0.5, 0.5], ["O", "2f", 0, 0.5, 0], ["O", "2g", 0, 0, 0.2458], ["O", "2h", 0.5, 0.5, 0.2503]], "relaxed_in": "r²SCAN+U (U = 3 eV on Cu)", "before_relaxation": {"source": "a calculated one from the Materials Project", "space_group": "P4/mmm", "cell": {"a": 4.258, "c": 8.524}, "sites": [["Cu", "1a", 0, 0, 0], ["Mg", "1c", 0.5, 0.5, 0], ["Mg", "1d", 0.5, 0.5, 0.5], ["Mg", "4i", 0, 0.5, 0.2488], ["Zn", "1b", 0, 0, 0.5], ["O", "2e", 0, 0.5, 0.5], ["O", "2f", 0, 0.5, 0], ["O", "2g", 0, 0, 0.2506], ["O", "2h", 0.5, 0.5, 0.2502]]}}, "values": {"formation_energy_eV_per_atom": -2.566, "energy_above_hull_meV_per_atom": 35, "band_gap_eV": 0.0, "states_at_fermi_level_per_eV_per_atom": 0.04, "unenhanced_sommerfeld_coefficient_mJ_per_K2_per_mol_of_atoms": 0.1, "density_g_per_cm3": 4.47, "volume_Å3_per_atom": 9.36, "magnetic_order": "antiferromagnetic", "kind_of_order_is_decided_in_this_method": false, "net_moment_μB_per_formula_unit": 0.0, "dimensions_of_bonding": 3, "is_polar": false, "nearest_neighbours_Å": {"Cu–O": 2.05, "Mg–O": 2.06, "Zn–O": 2.12}, "neighbours": {"Cu": "6 O (2 at 2.05 and 4 at 2.12 Å) [CuO₆ octahedron]", "Mg1, Mg2 and Mg3": "6 O at 2.06 to 2.12 Å [MgO₆ octahedron]", "Zn": "6 O at 2.12 Å [ZnO₆ octahedron]", "O1": "4 Mg (2 at 2.11 and 2 at 2.12 Å) and 2 Zn at 2.12 Å", "O2": "4 Mg (2 at 2.06 and 2 at 2.12 Å) and 2 Cu at 2.12 Å", "O3": "1 Cu at 2.05 Å, 4 Mg at 2.12 Å and 1 Zn at 2.12 Å", "O4": "6 Mg (1 at 2.08, 1 at 2.09 and 4 at 2.12 Å)"}, "shortest_distances_of_other_pairs_Å": {"Cu–Mg": 2.96, "Mg–Mg": 2.96, "Mg–Zn": 2.99}, "lowest_mixture_of_other_formulas": [{"formula": "MgO", "space_group": "Fm-3m", "share_of_atoms": 0.75, "formation_energy_eV_per_atom": -3.047, "structure_is_from": "the Materials Project"}, {"formula": "CuO", "space_group": "C2/c", "share_of_atoms": 0.125, "formation_energy_eV_per_atom": -0.813, "structure_is_from": "the Materials Project"}, {"formula": "ZnO", "space_group": "P6_3mc", "share_of_atoms": 0.125, "formation_energy_eV_per_atom": -1.71, "structure_is_from": "the Materials Project"}], "energy_above_that_mixture_meV_per_atom": 35}, "notes_on_the_results": {"notes": ["The formation energy is relative to Cu's fitted energy, hcp Mg, hcp Zn and O₂'s fitted energy.", "Another structure of this formula, one from the Materials Project in space group P4/mmm too, lies 5 meV per atom above the crystal, which counts as a tie, and has nearly the same volume.", "The magnetic order is undecided, since the lowest states are too close to rank with confidence.", "The Cu ions lie on a symmetry axis and, by a rough count from the net moment, may have their d level partly filled, and no run started from a Jahn–Teller distortion that alternates from ion to ion. So r²SCAN+U could have missed a gap that needs such a distortion, or an order of the orbitals or charges.", "Occupations of the d shells' natural orbitals, out of 1 for each spin, with U = 3 eV on Cu: Cu, majority 1.00 × 4, 0.99 and minority 1.00 × 3, 0.91, 0.51.", "The electrons with a U may settle in several states, and this is the lowest that a search found in this cell.", "Its Fermi level lies about 0.8 eV below a gap of about 1.6 eV, with 2 holes between them for every 32 atoms.", "The crystal comes out as a metal with its U, which suits insulators: a U favours moments, and an order of charges or orbitals that would open a gap can be missed."]}, "run_times": {"relaxation_and_ground_state": ["The learned potential PET-MAD, first guess at the structure, which DFT may not use (16 atoms): 17 s on 4 vCPUs (AMD EPYC).", "r²SCAN+U single point (16 atoms, 64 k-points, spin-polarised): 16 s on 4 vCPUs (AMD EPYC).", "r²SCAN+U search for the lowest filling of the orbitals, 2 runs (16 k-points, spin-polarised, light settings): 40 s (16 atoms) and 3.2 min (32 atoms) on 4 vCPUs (AMD EPYC).", "r²SCAN+U single point, 8 runs: from 9 s (16 atoms, 192 k-points, light settings) to 31 s (16 atoms, 256 k-points, spin-polarised, light settings) on 4 vCPUs (AMD EPYC), summing to 3.0 min.", "r²SCAN+U single point, 10 runs (spin-polarised): from 16 s (32 atoms, 96 k-points, light settings) to 70 s (32 atoms, 726 k-points) on 16 vCPUs (AMD EPYC), summing to 5.5 min.", "r²SCAN+U relaxation, 2 runs (spin-polarised): 35 s (32 atoms, 150 k-points, 5 steps) and 48 s (16 atoms, 294 k-points, 7 steps) on 16 vCPUs (AMD EPYC).", "r²SCAN+U single point with band energies (32 atoms, 726 k-points, bands at 100 k-points, spin-polarised): 51 s on 16 vCPUs (AMD EPYC).", "Together these used 2.5 vCPU-hours."]}}